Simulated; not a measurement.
{"formula": "SrMgGa2Al", "space_group": "I-4m2", "property": "plasma frequency and Fermi velocity", "method": {"name": "r²SCAN", "program": "The DFT code and BoltzTraP2 26.3.1", "known_error": "In our tests on 28 metals, its plasma frequencies missed the measured ones by 13% in the median and were mostly too high, most of all in the magnets Fe and FeSn, at 1.7 and 2.6 times the measured."}, "notes": ["BoltzTraP2 interpolated the bands from 180 irreducible k-points. The sums over the Fermi surface are at 300 K, without spin–orbit coupling. The plasma frequency is Drude's, unscreened. All electrons are taken to have one mean free path λ, which isn't calculated. Correlations that make electrons heavier are left out."], "structure": {"cell": {"a": 4.399, "c": 11.476}, "sites": [["Sr", "2a", 0, 0, 0], ["Mg", "2c", 0, 0.5, 0.25], ["Ga", "4e", 0, 0, 0.389], ["Al", "2d", 0, 0.5, 0.75]], "relaxed_in": "r²SCAN", "starting_structure": "a calculated one from the Alexandria database"}, "values": {"plasma_frequency_eV": 4.39, "rms_fermi_velocity_1e5_m_per_s": 8.3, "resistivity_times_mean_free_path_1e-16_ohm_m2": 21.9, "lowest_plasma_frequency_eV": 3.22, "highest_plasma_frequency_eV": 4.87, "resistivity_times_mean_free_path_along_best_axis_1e-16_ohm_m2": 18.2, "resistivity_times_mean_free_path_along_worst_axis_1e-16_ohm_m2": 37.1}, "ground_state": {"method": "r²SCAN", "program": "dft", "energy_above_hull_meV_per_atom": 0, "magnetic_order": "none"}, "notes_on_the_results": {"notes": ["The plasma frequency is 4.87 eV in the ab plane and 3.22 along c, with a root mean square of 4.39. On their own k-mesh, these sums have 0.24 states per eV and atom at the Fermi level.", "The resistivity times λ is 18.2 × 10⁻¹⁶ Ω m² in the ab plane and 37.1 along c, with a harmonic mean of 21.9."]}, "run_times": {"this_property": ["r²SCAN single point with band energies, 3 runs (5 atoms, 400 k-points): from 14 s (bands at 87 k-points) to 25 s (bands at 320 k-points) on 4 vCPUs (AMD EPYC), summing to 59 s.", "BoltzTraP2, band interpolation and Boltzmann transport, 2 runs (5 atoms, 3 bands): 7 s (87 irreducible k-points) and 9 s (180 irreducible k-points) on 4 vCPUs (AMD EPYC).", "Together these used 5.0 vCPU-minutes."]}}